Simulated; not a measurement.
{"formula": "LuCuSb2", "space_group": "P4/nmm", "property": "electric field gradients and quadrupole couplings", "method": {"name": "r²SCAN", "program": "dft", "known_error": "In our tests on 74 crystals, 83 quadrupole couplings of various elements lay typically 10% from the measured ones, and within 25% four times in five, though small ones can be far off."}, "notes": ["The gradients are for atoms at rest. Vzz is the tensor's principal value of largest size. A coupling is the size of eQVzz/h, for the isotope's tabulated quadrupole moment Q (Stone, IAEA, INDC(NDS)-0833, 2021). A site's number counts its element's sites in the structure's order.", "Spin–orbit coupling is left out, which can move the gradients at and beside Lu and Sb. In our tests it moved some heavy elements' by next to nothing, and Bi's in Bi₂Se₃ by over half."], "caution": "Some of these results are doubtful; see the notes after them.", "structure": {"origin_choice": 2, "cell": {"a": 4.222, "c": 9.873}, "sites": [["Lu", "2c", 0.25, 0.25, 0.2533], ["Cu", "2a", 0.75, 0.25, 0], ["Sb", "2b", 0.75, 0.25, 0.5], ["Sb", "2c", 0.25, 0.25, 0.8372]], "relaxed_in": "r²SCAN", "starting_structure": "a calculated one from the Materials Project"}, "values": {"sites": {"Lu": {"Vzz_1e21_V_per_m2": 0.97, "asymmetry": 0.0, "isotope": "175Lu", "quadrupole_coupling_size_MHz": 81.8, "highest_NQR_line_MHz": 17.5}, "Cu": {"Vzz_1e21_V_per_m2": 0.15, "asymmetry": 0.0, "Vzz_axis": "along c", "isotope": "63Cu", "quadrupole_coupling_size_MHz": 0.788, "highest_NQR_line_MHz": 0.394}, "Sb1": {"Vzz_1e21_V_per_m2": -31.7, "asymmetry": 0.0, "isotope": "121Sb", "quadrupole_coupling_size_MHz": 416, "highest_NQR_line_MHz": 125}, "Sb2": {"Vzz_1e21_V_per_m2": 5.5, "asymmetry": 0.0, "isotope": "121Sb", "quadrupole_coupling_size_MHz": 72.2, "highest_NQR_line_MHz": 21.7}}}, "ground_state": {"method": "r²SCAN", "program": "dft", "energy_above_hull_meV_per_atom": 37, "magnetic_order": "none"}, "notes_on_the_results": {"notes": ["At Cu, a coarser mesh of k-points changes the gradient by 22%.", "By Löwdin's projections, Cu's d orbitals hold 9.78 electrons, and dxy + dx²−y² − (dxz + dyz)/2 − dz² is +0.02, with z along the axis of Vzz. These counts move charge from anions to cations, so they compare only between sites with like neighbours, and to about 0.03 electron. A positive imbalance makes Vzz more positive, but uneven p orbitals, which aren't counted, often outweigh it.", "At Lu, Sb1 and Sb2, a coarser mesh of k-points may change the gradient by up to a quarter, or by 0.04 × 10²¹ V/m² where it is small."]}, "run_times": {"this_property": ["r²SCAN single point with electric field gradients (8 atoms, 2,250 k-points): 20 s on 16 vCPUs (AMD EPYC).", "r²SCAN single point with electric field gradients (8 atoms, 1,152 k-points): 42 s on 4 vCPUs (AMD EPYC).", "r²SCAN single point (8 atoms, 486 k-points): 31 s on 4 vCPUs (AMD EPYC).", "Together these used 10 vCPU-minutes."]}}